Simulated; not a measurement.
{"formula": "KMoF4", "space_group": "P-1", "property": "orbital make-up of the electronic states", "method": {"name": "r²SCAN+U (U = 2.7 eV on Mo), with Löwdin's projections of the states", "program": "our DFT code", "known_error": "In our tests on eleven compounds of Cr to Ni, VASP's U, which acts on other orbitals than our DFT code's, gave the d states 1 to 9 points more of the valence edge, in one made the lowest empty state another band's, and moved the d states' centre up by up to 0.4 eV and the anion's p down by up to 0.6 in the five where those were compared, while another choice of orbitals often changes a share by 10 to 60% of itself."}, "notes": ["Our DFT code projects the states on free atoms' orbitals, made orthogonal by Löwdin's method, and our own script averages over energy, so counts and shares are approximate.", "A shell's centre is the mean energy of the middle 80% of its filled states, over all its element's atoms, and its marks are the means around their 10% and 90% points. Its count includes its share of the bonds, so a formally empty shell has one too.", "What a shell has below the lowest energy that is counted, as in the 2s bands of N, O and F, is left out, so its count can be short.", "Energies are from the valence-band top, and states are counted down to −12 eV, or −17 for K 3p. A shell may have gaps between its marks, so its centre is a mean and needn't be a level. Weight in a distant band can pull a mark far out, and the centre too.", "The U lowers the filled states of the shell that it acts on and raises the empty ones, so these figures depend on its size.", "The shares of the highest filled and the lowest empty state are means over any states that are degenerate with them. Those within 0.3 eV can differ, since a flatter band nearby can outweigh that state.", "The rest of the states lies in shells that aren't named, such as most elements' outer s, or in no orbital, as between the atoms. Most metals' empty p shells aren't projected on, so their neighbours' counts and shares take in part of that weight.", "The remaining notes are on the crystal's structure and ground state.", "The gap in r²SCAN+U may be too narrow, but a U on Mo or W can also open a gap in a crystal that is really a metal.", "r²SCAN+U can choose the wrong magnetic order, or give one to a crystal that really has none."], "structure": {"cell": {"a": 5.167, "b": 5.759, "c": 7.118, "alpha": 73.95, "beta": 73.97, "gamma": 89.83}, "sites": [["K", "2i", 0.2215, 0.7118, 0.56], ["Mo", "1a", 0, 0, 0], ["Mo", "1e", 0.5, 0.5, 0], ["F", "2i", 0.0031, 0.061, 0.706], ["F", "2i", 0.1923, 0.3459, 0.9238], ["F", "2i", 0.3029, 0.4482, 0.3004], ["F", "2i", 0.3598, 0.8407, 0.907]], "relaxed_in": "r²SCAN+U (U = 2.7 eV on Mo)", "starting_structure": "a calculated one from the Alexandria database"}, "values": {"filled_shells": {"K 3p": {"electrons_per_atom": 6.0, "centre_eV": -12.12, "lower_mark_eV": -12.2, "upper_mark_eV": -12.0}, "Mo 4d": {"electrons_per_atom": 3.8, "centre_eV": -2.7, "lower_mark_eV": -6.4, "upper_mark_eV": -0.2}, "F 2p": {"electrons_per_atom": 5.6, "centre_eV": -4.43, "lower_mark_eV": -6.3, "upper_mark_eV": -3.0}}, "shares_within_0.3_eV_of_the_valence_band_top_percent": {"Mo 4d": 64, "F 2p": 33, "the rest": 3}, "shares_within_0.3_eV_of_the_conduction_band_bottom_percent": {"Mo 4d": 81, "F 2p": 8, "the rest": 12}, "shares_of_the_highest_filled_state_percent": {"Mo 4d": 63, "F 2p": 33, "the rest": 4}, "shares_of_the_lowest_empty_state_percent": {"Mo 4d": 83, "F 2p": 6, "the rest": 11}}, "ground_state": {"method": "r²SCAN+U", "program": "our DFT code", "energy_above_hull_meV_per_atom": 15, "magnetic_order": "antiferromagnetic"}, "notes_on_the_results": {"notes": ["The highest energy at which K 3p holds most of the states is −11.98 eV, and the next band begins 4.70 eV above that.", "The remaining notes are on the crystal's structure and ground state.", "The crystal lies 15 meV per atom above another structure of this formula, one from our own calculations in space group Cmcm."]}, "run_times": {"this_property": ["Our DFT code, r²SCAN+U single point with density of states (24 atoms, 4×4×4 k-mesh, 576-point k-mesh for the density of states, spin-polarised): 4.1 min on 16 vCPUs (Intel Xeon)."]}}